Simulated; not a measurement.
{"formula": "SrSc2Ir9", "space_group": "R-3m", "property": "optical response and colour of a metal", "method": {"name": "r²SCAN", "program": "dft", "known_error": "In our tests on 21 metals, its reflectance near 633 nm missed the measured one by 4 percentage points in the median, but by 19 to 28 in copper, TiN and AuAl₂, and in an earlier test by 38 in VN."}, "notes": ["The spectrum is that of independent particles, without local fields or spin–orbit coupling. The free electrons' damping isn't calculated, but taken as 0.1 eV. The transitions between bands are smeared by 0.1 eV, and their lifetimes, which would smooth peaks and dips, are left out.", "A reflectance is a flat surface's at normal incidence, and the colour is that of its mirror reflection in daylight. They and ε are means over polarisations. The film is free-standing and has that mean ε, and the sunlight is AM1.5G. The sphere is far smaller than the wavelength, and a value for a range is a mean over photon energy.", "The lowest plasmon is taken as the first energy at which ε₁ rises through zero with an ε₂ under 2, or under 5 if that zero is sharp."], "values": {"unscreened_plasma_energy_of_free_electrons_eV": 3.17, "polarisation_of_plasmon_and_onset": "none, as they are those of the mean ε", "lowest_plasmon_eV": null, "interband_onset_eV": null, "reflectance_percent": {"450 nm": 62, "550 nm": 65, "633 nm": 65, "650 nm": 66}, "permittivity_at_633_nm": {"ε1": -8.2, "ε2": 31}, "interband_ε2": {"0.5 eV": 108, "0.75 eV": 64, "1 eV": 61, "1.25 eV": 53, "1.5 eV": 44, "2 eV": 30, "3 eV": 17, "5 eV": 6.9}, "plasmonic_quality_−ε1/ε2_at_633_nm": 0.27, "colour_CIELAB": {"L*": 85, "a*": -1, "b*": 3, "C*": 3}, "sunlight_absorbed_by_an_opaque_piece_percent": 33, "daylight_through_a_10_nm_film_percent": 14, "width_of_hyperbolic_range_eV": 0.0, "absorption_of_a_small_sphere_in_water_um2_per_um3": {"400 to 700 nm": 11, "700 to 1350 nm": 3.0}, "mean_interband_ε2_from_800_to_2500_nm": 62}, "structure": {"cell": {"a": 5.264, "c": 25.651}, "sites": [["Sr", "3a", 0, 0, 0], ["Sc", "6c", 0, 0, 0.139], ["Ir", "3b", 0, 0, 0.5], ["Ir", "6c", 0, 0, 0.3344], ["Ir", "18h", 0.1646, 0.8354, 0.2486]], "relaxed_in": "r²SCAN", "starting_structure": "a calculated one from the Alexandria database"}, "ground_state": {"method": "r²SCAN", "program": "dft", "energy_above_hull_meV_per_atom": 97, "magnetic_order": "none"}, "notes_on_the_results": {"notes": ["The free electrons' plasma energy is 3.17 eV (3.2 across c and 3.1 along c). The mean ε₁ first rises through zero at 0.87 eV, but with an ε₂ of 63 that is too damped to count as a plasmon. The mean ε has no plasmon up to 24 eV.", "The mean ε₂ of the transitions between bands is already over 1 at 0.3 eV, the lowest energy that is looked at, so no onset is given.", "At 633 nm, depending on the polarisation, it reflects 63% across c and 70% along c, a contrast of 7 points.", "The absorption of a small sphere of it in water has no strong, clear peak between 0.5 and 5 eV, but rises to 77 μm² per μm³ by 5 eV. The sphere's plasmon needs ε₁ near −3.5 and a small ε₂.", "From 0.86 eV to 1.14 eV, ε₁ is negative for one polarisation and positive for another. But to count as hyperbolic it has to be larger in size than ε₂ in both, and no such range is 0.05 eV wide. Within that stretch it comes nearest at 1.04 eV, where ε is −6.0 + 55i across c and 13 + 72i along c."]}, "run_times": {"this_property": ["r²SCAN single point with independent-particle optics (12 atoms, 320 k-points, 216 bands, k·p interpolation between the k-points): 4.2 min on 4 vCPUs (Intel Xeon)."]}}